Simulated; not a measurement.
{"formula": "Rb2Mg3O4", "space_group": "C2/c", "property": "refractive index and optical absorption", "method": {"name": "r²SCAN by independent particles, moved to HSE06's gap, without excitons, local fields, phonons or spin–orbit coupling", "program": "dft", "known_error": "In our tests on 54 crystals with direct gaps over 1.2 eV, it missed the refractive index measured below the gap by 3% on average, while Abbe numbers were about a quarter too high, and absorption near the edge was often only half the measured."}, "notes": ["The onsets rest on HSE06's gap, which is too narrow in such oxides, and leave out excitons, which lower a real edge and so take back some of that error: little of it in MgO, and more than all of it in cubic Li₂O.", "The remaining notes are on the crystal's structure and ground state.", "The gap in r²SCAN is typically 20 to 30% too narrow, by our tests."], "values": {"refractive_index_at_long_wavelengths": 1.67, "electronic_permittivity": 2.79, "refractive_index_at_589_nm": 1.69, "refractive_index_at_589_nm_by_polarisation": {"at 32° from a": 1.68, "along b": 1.7, "at 44° from c": 1.7}, "birefringence_at_long_wavelengths": 0.013, "birefringence_at_589_nm": 0.014, "abbe_number": 40, "onset_of_direct_absorption_at_1_per_μm_eV": 4.79, "onset_above_band_gap_eV": 0.2, "onset_of_direct_absorption_at_10_per_μm_eV": 5.69, "direct_absorption_at_589_nm_per_μm": 0, "efficiency_of_an_ideal_solar_cell_0.5_μm_thick_by_direct_absorption_percent": 0.0}, "structure": {"cell": {"a": 15.375, "b": 6.527, "c": 5.714, "beta": 101.45}, "sites": [["Rb", "8f", 0.114, 0.1293, 0.004], ["Mg", "4e", 0, 0.488, 0.25], ["Mg", "8f", 0.1965, 0.3808, 0.5931], ["O", "8f", 0.0665, 0.348, 0.5428], ["O", "8f", 0.2409, 0.38, 0.29]], "relaxed_in": "r²SCAN", "starting_structure": "a guess, made by putting other elements into another crystal's structure, and relaxing or resizing it with learned potentials"}, "ground_state": {"method": "r²SCAN", "program": "dft", "energy_above_hull_meV_per_atom": 31, "magnetic_order": "none"}, "notes_on_the_results": {"notes": ["Every transition is moved up by 0.88 eV, which makes the least direct gap 4.63 eV, as in HSE06. The band gap in HSE06 is 4.60 eV, and without phonons nothing is absorbed between the two.", "The transition across r²SCAN's least direct gap, at Γ, is weak: its Kane energy 2|p|²/m is 0.84 eV, as a mean over polarisations. That is summed over the 3 transitions within about 0.03 eV of the lowest. The first transition at that point whose mean Kane energy is 1 eV or more lies 0.16 eV higher.", "Some polarisation reaches 1 per μm at 4.68 eV, and at 4.91 eV all of them do, a spread of 0.23 eV. The first polarisation lies along c and the last along b, 90° apart.", "Up to 12 eV, the mean ε₂, smoothed by 0.1 eV, has a peak of 2.8 at 8.2 eV."]}, "run_times": {"this_property": ["HSE06 single point with band energies (18 atoms, 30 k-points, bands at 5 k-points): 26 s on 16 vCPUs (Intel Xeon).", "r²SCAN single point with independent-particle optics (18 atoms, 60 k-points, 131 bands, k·p interpolation between the k-points): 1.7 min on 4 vCPUs (Intel Xeon).", "r²SCAN single point with independent-particle optics (18 atoms, 60 k-points, 1 k-point for the optics, 33 empty bands): 35 s on 4 vCPUs (Intel Xeon).", "Together these used 16 vCPU-minutes."]}}